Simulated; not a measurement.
{"formula": "K3Ag2CeBr9", "space_group": "P-3m1", "property": "refractive index and optical absorption", "method": {"name": "r²SCAN+rVV10 by independent particles, moved to HSE06's gap, without excitons, local fields, phonons or spin–orbit coupling", "program": "dft", "known_error": "In our tests on 54 crystals with direct gaps over 1.2 eV, it missed the refractive index measured below the gap by 3% on average, while Abbe numbers were about a quarter too high, and absorption near the edge was often only half the measured."}, "notes": ["The onsets share the error of HSE06's gap. In our three tests on gaps that end in an empty f level, HSE06 without spin–orbit coupling lay 0 to 1.1 eV above the measured optical gap.", "The remaining notes are on the crystal's structure and ground state.", "r²SCAN leaves the 4f electron of trivalent Ce at the Fermi level, which can make an insulator a metal. A partly filled 4f shell has several states in r²SCAN, and a calculation can end in one that is up to 0.1 eV per atom above the lowest.", "r²SCAN+rVV10 puts Cu's and Ag's filled d levels too high, so such a compound's gap is typically 1 to 2 eV too narrow, and can close."], "caution": "Some of these results are doubtful; see the notes after them.", "values": {"refractive_index_at_long_wavelengths": 2.28, "electronic_permittivity": 5.18, "refractive_index_at_589_nm": 1.54, "refractive_index_at_589_nm_by_polarisation": {"across c": 1.53, "along c": 1.57}, "birefringence_at_long_wavelengths": 0.116, "birefringence_at_589_nm": 0.04, "abbe_number": null, "onset_of_direct_absorption_at_1_per_μm_eV": 1.35, "onset_above_band_gap_eV": 0.35, "onset_of_direct_absorption_at_10_per_μm_eV": 1.46, "direct_absorption_at_589_nm_per_μm": 7.3, "efficiency_of_an_ideal_solar_cell_0.5_μm_thick_by_direct_absorption_percent": 22.4}, "structure": {"cell": {"a": 7.782, "c": 9.766}, "sites": [["K", "1a", 0, 0, 0], ["K", "2d", "1/3", "2/3", 0.2517], ["Ag", "2d", "1/3", "2/3", 0.8434], ["Ce", "1b", 0, 0, 0.5], ["Br", "3e", 0.5, 0, 0], ["Br", "6i", 0.1664, 0.8336, 0.6686]], "relaxed_in": "r²SCAN+rVV10", "starting_structure": "a calculated one from the Alexandria database"}, "ground_state": {"method": "r²SCAN+rVV10", "program": "dft", "energy_above_hull_meV_per_atom": 75, "magnetic_order": "none"}, "notes_on_the_results": {"notes": ["Every transition is moved up by 0.86 eV, which makes the least direct gap 1.09 eV, as in HSE06. The band gap in HSE06 is 1.00 eV, and without phonons nothing is absorbed between the two.", "The transition across r²SCAN+rVV10's least direct gap, at Γ, is forbidden or nearly so: its Kane energy 2|p|²/m is under 0.01 eV. The first transition at that point whose mean Kane energy is 1 eV or more lies 2.78 eV higher.", "The polarisations' onsets lie close together: their spread, from where one reaches 1 per μm to where all do, is 0.04 eV.", "Up to 8 eV, the mean ε₂, smoothed by 0.1 eV, has 5 peaks, of which the lowest in energy and the most prominent are 12 at 1.6 eV, 2.0 at 3.1 eV, 0.95 at 4.8 eV and 4.4 at 6.6 eV.", "Light of 589 nm lies above the direct gap, so the index there is the real part of a complex one, which we haven't tested and which can change fast with the wavelength. The mean index rises by 0.8277 from 656 to 486 nm, for an Abbe number of 0.7, which doesn't count, since the crystal absorbs at or near those wavelengths.", "Sunlight (AM1.5G) offers 48.3 mA/cm² above the band gap of 1.00 eV, of which a film 500 nm thick on a mirror, with no reflection at its front, absorbs 34.8 by direct transitions. With only the radiative loss of a perfect absorber with that gap, a film's efficiency would be 22.4%. That is as uncertain as the absorption near the edge.", "The shift exceeds the gap that it corrects, so the strength of the absorption near the edge is uncertain. r²SCAN+rVV10 misplaces the f levels of Ce, so the transitions from or to them are unreliable.", "Spin–orbit coupling, which is left out, narrows the least direct gap by 0.15 eV, and may move the onsets by as much. The absorption at 589 nm could then be much stronger.", "The remaining notes are on the crystal's structure and ground state.", "Its Ce comes out tetravalent, with no moment, which is doubtful in a compound without N, O, F or Cl: in our tests Ce was trivalent in all 30 such compounds that had a gap and a measured structure, though most of their formulas ask for that. So the real crystal, if it exists, may have moments on Ce, and then a narrower gap or none, whatever the method's usual error."]}, "run_times": {"this_property": ["HSE06 single point with band energies (15 atoms, 36 k-points, bands at 3 k-points): 1.7 min on 16 vCPUs (AMD EPYC).", "HSE06 single point (15 atoms, 36 k-points): 2.0 min on 16 vCPUs (Intel Xeon).", "r²SCAN+rVV10 single point with independent-particle optics (15 atoms, 100 k-points, 170 bands, k·p interpolation between the k-points): 47 s on 4 vCPUs (AMD EPYC).", "r²SCAN+rVV10 single point with independent-particle optics (15 atoms, 100 k-points, 1 k-point for the optics, 33 empty bands): 13 s on 16 vCPUs (AMD EPYC).", "Together these used 65 vCPU-minutes."]}}